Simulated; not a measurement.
{"formula": "SmP3O9", "space_group": "C222_1", "property": "relaxed structure and formation energy", "method": {"name": "r²SCAN", "program": "our DFT code", "known_error": "On compounds of trivalent lanthanides with 4f in the core in our tests, it missed measured volumes by 1.5% and five formation enthalpies by 0.1 eV per atom on average. Its competing phases and elements may have used any of our builds. Put on one zero, their energies agreed within 0.13 meV per atom in nine of ten, but about one magnetic run in fifty ended in another state."}, "notes": ["A learned potential took the relaxation's first steps, and DFT finished it. No distortion of lower symmetry was looked for, except any that an order of spins or orbitals brings, so the crystal may be unstable against one.", "The hull is built from a list of measured and predicted phases of these elements, in the same method. Most of those were relaxed by a learned potential and then loosely by DFT, which in a few left the potential's cell as it was.", "A label such as P1 counts that element's sites, in the structure's order.", "The formation energy is relative to rhombohedral Sm, black P (measured enthalpies usually start from red P or else from white P, which lies higher) and O₂ molecules.", "The relaxed crystal is itself among the listed phases, one from the Materials Project.", "Sm is calculated as trivalent, with its 4f electrons held in the core, so their moment and levels are left out. Its PAW file is pslibrary's, regenerated with an added f projector that was set by agreement with VASP.", "Holding 4f in the core leaves false steps in formation energy from one lanthanide to the next. In our tests against measurement, and relative to La₂O₃, the sesquioxides in plain r²SCAN are bound too weakly by 0.4 eV for each Pr, 0.25 for Nd and 0.1 for Sm, and too strongly by up to 0.1 for Tb to Er and 0.2 for Tm. Gd's and Lu's, with 4f in the valence, are 0.15 and 0.2 too weak on that scale. The steps are smaller in alloys. The energy above the hull mostly cancels these steps. A frozen 4f shell overstates the lanthanides' contraction. In our r²SCAN tests against measured cells, insulators' volumes were typically 2% too large with Pr or Nd and 1 to 2% too small with Dy to Tm, against 0.5% too large with Y, La or Lu. Sm's empty 4f level may really lie below the conduction band, and narrow the gap.", "The gap in r²SCAN is usually too narrow, unless a real 4f level lies inside it."], "caution": "Some of these results are doubtful; see the notes after them.", "values": {"formation_energy_eV_per_atom": -2.722, "energy_above_hull_meV_per_atom": 0, "band_gap_eV": 6.34, "gap_is_direct": true, "least_direct_gap_eV": 6.34, "density_g_per_cm3": 3.76, "volume_Å3_per_atom": 13.15, "magnetic_order_without_4f_moments": "none", "dimensions_of_bonding": 3, "is_polar": false, "nearest_neighbours_Å": {"P–O": 1.48, "Sm–O": 2.34}, "neighbours": {"Sm": "8 O at 2.34 to 2.64 Å", "P1 and P2": "4 O at 1.48 to 1.61 Å", "O1 and O3": "2 P at 1.58 to 1.61 Å (138° apart)", "O2 and O5": "1 P at 1.48 Å and 1 Sm at 2.34 to 2.35 Å", "O4": "1 P at 1.50 Å and 2 Sm at 2.42 and 2.64 Å"}, "lowest_mixture_of_other_formulas": [{"formula": "SmP5O14", "space_group": "P2_1/c", "share_of_atoms": 0.513, "formation_energy_eV_per_atom": -2.538, "structure_is_from": "the Materials Project"}, {"formula": "Sm2P4O13", "space_group": "C222_1", "share_of_atoms": 0.487, "formation_energy_eV_per_atom": -2.888, "structure_is_by_analogy": true}], "energy_above_that_mixture_meV_per_atom": -13}, "structure": {"cell": {"a": 8.483, "b": 11.118, "c": 7.249}, "sites": [["Sm", "4a", 0.1226, 0, 0], ["P", "4a", 0.7491, 0, 0], ["P", "8c", 0.0117, 0.3246, 0.545], ["O", "4b", 0, 0.6243, 0.25], ["O", "8c", 0.0183, 0.1937, 0.9618], ["O", "8c", 0.1379, 0.3906, 0.0462], ["O", "8c", 0.152, 0.0205, 0.3306], ["O", "8c", 0.158, 0.3733, 0.462]], "relaxed_in": "r²SCAN", "before_relaxation": {"source": "a calculated one from the Materials Project", "space_group": "C222_1", "cell": {"a": 8.483, "b": 11.1, "c": 7.229}, "sites": [["Sm", "4a", 0.1235, 0, 0], ["P", "4a", 0.7493, 0, 0], ["P", "8c", 0.011, 0.3243, 0.5445], ["O", "4b", 0, 0.6257, 0.25], ["O", "8c", 0.0188, 0.1936, 0.9634], ["O", "8c", 0.1382, 0.3907, 0.045], ["O", "8c", 0.1524, 0.0202, 0.3303], ["O", "8c", 0.1568, 0.3733, 0.4614]]}}, "notes_on_the_results": {"notes": ["Through its 8 O, Sm shares edges with 2 Sm and 1 P, and corners with 6 P. Through its 4 O, P1 shares an edge with 1 Sm, and corners with 2 Sm and 2 P (P–O–P 138°). Through its 4 O, P2 shares corners with 2 Sm and 2 P (P–O–P 138°).", "Learned potentials relaxed some other structures of this formula and put them higher, and DFT didn't calculate them, so one may still be lower. The nearest is in space group Cc, and is estimated to lie about 15 meV per atom higher.", "No moments survive from a start with parallel spins.", "The band gap is direct, at Γ. The valence bands are as high at the zone-boundary point k = (0, 0, 0.5), to within 0.01 eV. Here k is in the reciprocal axes of the conventional cell."]}, "run_times": {"relaxation_and_ground_state": ["The learned potential PET-OMat, first guess at the structure, which DFT may not use (26 atoms): 10 s on 4 vCPUs (Intel Xeon).", "Our DFT code, r²SCAN single point, 2 runs (26 atoms): 35 s (128 k-points) and 36 s (32 k-points, spin-polarised) on 4 vCPUs (Intel Xeon Platinum 8488C).", "Our DFT code, r²SCAN relaxation (26 atoms, 32 k-points, 7 steps): 37 s on 4 vCPUs (Intel Xeon 6975P-C).", "Our DFT code, r²SCAN single point with band energies (26 atoms, 32 k-points, bands at 58 k-points): 52 s on 4 vCPUs (Intel Xeon 6975P-C).", "Our DFT code, r²SCAN single point with band energies (26 atoms, 32 k-points, bands at 16 k-points): 3 s on one H100 GPU.", "Together these used 11 vCPU-minutes and 3 s of an H100."]}}